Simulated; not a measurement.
{"formula": "RhSiTe", "space_group": "P2_1/c", "property": "electric field gradients and quadrupole couplings", "method": {"name": "r²SCAN", "program": "dft", "known_error": "In our tests on 74 crystals, 83 quadrupole couplings of various elements lay typically 10% from the measured ones, and within 25% four times in five, though small ones can be far off."}, "notes": ["The gradients are for atoms at rest. Vzz is the tensor's principal value of largest size.", "Spin–orbit coupling is left out, which can move the gradients at and beside Te. In our tests it moved some heavy elements' by next to nothing, and Bi's in Bi₂Se₃ by over half."], "caution": "Some of these results are doubtful; see the notes after them.", "structure": {"cell": {"a": 6.38, "b": 6.286, "c": 6.354, "beta": 114.82}, "sites": [["Rh", "4e", 0.2111, 0.0149, 0.2091], ["Si", "4e", 0.142, 0.1475, 0.8341], ["Te", "4e", 0.3395, 0.6193, 0.147]], "relaxed_in": "r²SCAN", "starting_structure": "a calculated one from the Alexandria database"}, "values": {"sites": {"Rh": {"Vzz_1e21_V_per_m2": 4.04, "asymmetry": 0.23, "Vzz_axis": "at 80° to its shortest bond (to Si)"}, "Si": {"Vzz_1e21_V_per_m2": -7.31, "asymmetry": 0.11}, "Te": {"Vzz_1e21_V_per_m2": -5.85, "asymmetry": 0.94}}}, "ground_state": {"method": "r²SCAN", "program": "dft", "energy_above_hull_meV_per_atom": 18, "magnetic_order": "none"}, "notes_on_the_results": {"notes": ["By Löwdin's projections, Rh's d orbitals hold 8.38 electrons, and dxy + dx²−y² − (dxz + dyz)/2 − dz² is +0.05, with z along the axis of Vzz. These counts move charge from anions to cations, so they compare only between sites with like neighbours, and to about 0.03 electron. A positive imbalance makes Vzz more positive, but uneven p orbitals, which aren't counted, often outweigh it.", "Where the asymmetry is near 1, Vzz's sign and axis say little.", "The remaining notes are on the crystal's structure and ground state.", "Another structure of this formula, one built by analogy in space group Pbca, lies 8 meV per atom below the crystal.", "Without spin–orbit coupling, a narrow gap in r²SCAN of a compound of Sb, Te, Hg or Tl can be too wide as well as too narrow."]}, "run_times": {"this_property": ["r²SCAN single point with electric field gradients (12 atoms, 180 k-points): 20 s on 4 vCPUs (AMD EPYC).", "r²SCAN single point (12 atoms, 180 k-points): 29 s on 4 vCPUs (AMD EPYC).", "Together these used 3.3 vCPU-minutes."]}}